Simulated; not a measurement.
{"formula": "MgHg3S4", "space_group": "P-43m", "property": "point defect", "of": {"defect": "Hg on Mg's site"}, "method": {"name": "HSE06 supercell at one k-point, with the atoms held where r²SCAN+rVV10 left them after a search in PBEsol, and corrected for its size", "program": "VASP 6.6.1, with our DFT code for the band gap and the permittivities, and pydefect 0.10.1 for the correction"}, "notes": ["Charges from +4 to −2 were calculated, in a supercell of 48 atoms whose images lie 10.1 Å apart. There, at one mean-value k-point, away from Γ, VASP relaxed 23 defect structures with PBEsol, and then, with r²SCAN+rVV10, the best at each charge that the defect held. A relaxation stops, often at its first step in the second functional, once it is predicted to gain under 4 meV more in the first or 8 meV in the second, and that gain is counted. One that runs out of steps may have up to 50 meV left. The size correction (after Kumagai and Oba) uses a static permittivity of 16.6.", "An electron that might trap itself beside it wasn't sought. This Hg has no valence electron left to give once the defect's charge is 0, so at +2 the further holes are on the host's atoms. Only the nearest neighbours are listed, so longer bonds may be left out.", "The remaining notes are on the crystal's structure and ground state.", "Without spin–orbit coupling, a narrow gap in r²SCAN+rVV10 of a compound of Sb, Te, Hg or Tl can be too wide as well as too narrow."], "caution": "Some of these results are doubtful; see the notes after them.", "values": {"host_band_gap_eV": 1.37, "stable_charges": [2, 0], "further_charges_may_be_stable": true, "transition_levels": [{"charges": "+2/0", "above_valence_band_eV": 0.19, "below_conduction_band_eV": 1.17}]}, "structure": {"cell": {"a": 5.83}, "sites": [["Mg", "1a", 0, 0, 0], ["Hg", "3c", 0, 0.5, 0.5], ["S", "4e", 0.2422, 0.2422, 0.2422]], "relaxed_in": "r²SCAN+rVV10", "starting_structure": "a calculated one from the Alexandria database"}, "ground_state": {"method": "r²SCAN+rVV10", "program": "our DFT code", "energy_above_hull_meV_per_atom": 54, "magnetic_order": "none"}, "notes_on_the_results": {"notes": ["VASP then ran HSE06 on three of the defect's structures and on the perfect cell, with the atoms held. Those are the states that were stable in r²SCAN or might become so, and the hybrid hasn't tested any other charge. The valence-band top is the perfect cell's highest level, moved by r²SCAN's step from its k-point to the true top, and the gap of 1.4 eV is HSE06's by our DFT code. These values leave out spin–orbit coupling, which narrows the ground state's gap by 0.03 eV.", "As the Fermi level rises through the gap, the defect's charge goes from +2 to 0. (+2/0) lies 0.19 eV above the valence-band top and 1.17 eV below the conduction-band bottom. It takes more than one electron at once, and there the charge +1 lies at most 0.19 eV higher (which is what a free hole adds to the charge of 0), so the size of any negative U isn't known. No negative state was found to be stable in the gap.", "Counting from the valence-band top, the study from r²SCAN+rVV10's energies, in the same gap, has (+2/0) at 0.14 eV.", "At a charge of 0, it has 4 S at 2.56 Å, where Mg had 4 S at 2.45 Å. At a charge of +2, it has 3 S at 2.39 to 2.91 Å, where Mg had 4 S at 2.45 Å (of which 1 S is now 2.96 Å away), and lies 1.1 Å off the site, and 2 S atoms have moved 0.9 to 1.0 Å off their sites, and two S have formed a bond of 2.09 Å.", "At a charge of +3, HSE06 leaves a force of 0.8 eV/Å, net of any in the perfect cell, on an atom of a localised state that misses being stable by 0.13 eV, so that state might gain up to some tenths of an eV by relaxing.", "That near the valence-band top, and at so high a charge, (+2/0) may not lie in the gap at all, given the error of the correction for the cell's size."], "on_the_method": {"known_error": "This sort of defect wasn't checked systematically, but donors' levels deeper than 0.1 eV were 0.3 eV from measured ones on average, and anion vacancies' 0.5 eV."}}, "run_times": {"this_property": ["Our DFT code, r²SCAN single point, 2 runs (8 atoms): 7 s (54 k-points) and 13 s (256 k-points) on 4 vCPUs (Intel Xeon).", "Our DFT code, r²SCAN single point with band energies, 2 runs (8 atoms, 108 k-points): 5 s (bands at 3 k-points) and 9 s (bands at 51 k-points) on 4 vCPUs.", "Our DFT code, HSE06 single point (8 atoms, 5×5×5 k-mesh): 22 s on 16 vCPUs (AMD EPYC).", "Our DFT code, r²SCAN single point with band energies (8 atoms, 5×5×5 k-mesh, bands at 4 k-points): 6 s on 4 vCPUs (AMD EPYC).", "Our DFT code, r²SCAN DFPT Γ-point phonons, permittivity and Born charges with their ground state (8 atoms, 108 k-points, 9×9×9 k-mesh for the density and further k-points of its own for the field's response): 50 s on 16 vCPUs (AMD EPYC).", "pydefect, finite-size charge corrections, 26 runs: 1 to 3 s each on 4 vCPUs, summing to 65 s.", "Its runs, timed or not, include those on the perfect crystal, and the semilocal search for the defect's structures."]}}